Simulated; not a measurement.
{"formula": "SrLaCuS3", "space_group": "Pnma", "property": "spin–orbit splittings at the band edges", "method": {"name": "r²SCAN with spin–orbit coupling", "program": "dft", "known_error": "In our tests on 11 semiconductors with no atom heavier than tellurium, r²SCAN's split-off energies were typically 5% under the measured ones (in Carrier and Wei, arXiv:cond-mat/0403409), while its gaps are usually too narrow, and its spin splittings have had only one test against measurement (Sakano et al., arXiv:1205.3005)."}, "notes": ["The bands, and so the gap, were made self-consistent with spin–orbit coupling, with no atom moved.", "The crystal has an inversion, which with time reversal keeps every level twofold, so no band's spins are split.", "The remaining notes are on the crystal's structure and ground state.", "r²SCAN puts Cu's and Ag's filled d levels too high, so such a compound's gap is typically 0.6 to 1.1 eV too narrow, and can close."], "caution": "The crystal's structure or ground state is in some doubt; see the notes after the results.", "values": {"r²SCAN_gap_without_the_coupling_eV": 1.35, "r²SCAN_gap_with_the_coupling_eV": 1.35, "valence_top_at": "Γ", "conduction_bottom_at": "Γ", "valence_spin_splitting_meV": 0, "valence_spin_splitting_coefficient_α_eV_Å": 0, "conduction_spin_splitting_meV": 0, "conduction_spin_splitting_coefficient_α_eV_Å": 0}, "measured": ["Measured on SrLaCuS3 (alloy, Pnma): band gap 1.86 eV (diffuse reflectance)."], "structure": {"cell": {"a": 11.231, "b": 4.118, "c": 11.628}, "sites": [["Sr", "4c", 0.1804, 0.25, 0.0088], ["La", "4c", 0.0114, 0.25, 0.6826], ["Cu", "4c", 0.2549, 0.25, 0.2893], ["S", "4c", 0.1173, 0.25, 0.4415], ["S", "4c", 0.2768, 0.25, 0.6967], ["S", "4c", 0.4476, 0.25, 0.3592]], "relaxed_in": "r²SCAN", "starting_structure": "a calculated one from the Materials Project"}, "ground_state": {"method": "r²SCAN", "program": "dft", "energy_above_hull_meV_per_atom": 0, "magnetic_order": "none"}, "notes_on_the_results": {"notes": ["Without the coupling, neither edge is a threefold level that lies clear of the other bands, so no split-off energy is given.", "The remaining notes are on the crystal's structure and ground state.", "Learned potentials relaxed some other structures of this formula and put them higher, and DFT didn't calculate them, so one may still be lower."]}, "run_times": {"this_property": ["r²SCAN+SOC single point with band energies (24 atoms, 20 k-points, with a search for the band edges over many further k-points): 43 s on 16 vCPUs (AMD EPYC)."]}}